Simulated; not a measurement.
{"formula": "Sc2NiAl8", "space_group": "P4/mmm", "property": "surface energy and work function", "of": {"face": "(1 0 0)", "terminations": ["Sc2NiAl3, with 5 Al at 2.06 Å beneath it as cut", "5 Al, with Sc2NiAl3 at 2.05 Å beneath it as cut"]}, "method": {"name": "r²SCAN on a slab", "program": "dft", "known_error": "In our r²SCAN tests, work functions were 0.2 eV too low on average and up to 0.7 (37 faces of 16 crystals), and five elements' mean surface energies within 21% of measurement; compounds' are untested."}, "notes": ["The slab has no spin, so any moment that Ni would take up at the face is left out.", "The surface stress is rough: in our test on one face of a metal, it went from 0.8 to 1.9 N/m with the mesh and the thickness.", "The cut breaks 22.7 Al–Al (2.84 to 2.91 Å), 18.2 Sc–Al (2.87 to 2.91 Å) and 4.5 Ni–Al (2.44 Å) bonds per nm², for the two new faces together.", "The slab's two sides differ, so its energy and stress are their means, and any pair of numbers is in the order of the terminations.", "The slab is bare and stoichiometric. A learned potential (PET-OMat) chose its cut and starting positions, from which r²SCAN relaxed it, with its middle held. A reconstruction may have been missed, and no other thickness was tried."], "structure": {"cell": {"a": 4.111, "c": 10.694}, "sites": [["Sc", "2g", 0, 0, 0.311], ["Ni", "1a", 0, 0, 0], ["Al", "2e", 0, 0.5, 0.5], ["Al", "2h", 0.5, 0.5, 0.3071], ["Al", "4i", 0, 0.5, 0.1233]], "relaxed_in": "r²SCAN", "starting_structure": "a calculated one from the Alexandria database", "slab": {"atoms": 33, "thickness_A": 12.3, "surface_cell": {"a": 4.11, "b": 10.69, "gamma": 90.0}}}, "values": {"mean_surface_energy_J_per_m2": 1.54, "work_function_eV": [4.0, 4.52], "mean_tensile_surface_stress_averaged_over_directions_N_per_m": 1.6, "outer_atoms_move_out_from_slab_middle_A": [{"Sc": 0.03, "Ni": -0.11, "Al": {"least": -0.09, "greatest": 0.02}}, {"Al": 0.04}]}, "ground_state": {"method": "r²SCAN", "program": "dft", "energy_above_hull_meV_per_atom": 4, "magnetic_order": "none"}, "run_times": {"this_property": ["The learned potential PET-OMat, first guess at the structure, which DFT may not use (11 atoms): 8 s on 4 vCPUs (Intel Xeon).", "The learned potential PET-OMat, screening and relaxations of candidate slabs, 3 runs (at most 112 atoms): from 22 s (1 face) to 3.7 min (13 faces) on 16 vCPUs, summing to 4.6 min.", "r²SCAN relaxation in a fixed cell, 3 runs (cell with vacuum, 4 steps): from 5 s (11 atoms, 81 k-points) to 92 s (55 atoms, 21 k-points) on 16 vCPUs, summing to 2.2 min.", "r²SCAN relaxation in a fixed cell (22 atoms, 49 k-points, cell with vacuum, 4 steps): 74 s on 4 vCPUs (Intel Xeon 6975P-C).", "r²SCAN single point, 3 runs: from 11 s (11 atoms, 1,372 k-points) to 1.7 min (55 atoms, 40 k-points, cell with vacuum) on 16 vCPUs, summing to 2.3 min.", "r²SCAN single point (11 atoms, 1,160 k-points): 4 s on one H100 GPU.", "r²SCAN single point, 4 runs: from 27 s (11 atoms, 196 k-points, cell with vacuum) to 75 s (22 atoms, 100 k-points, cell with vacuum) on 4 vCPUs (Intel Xeon), summing to 3.1 min.", "Together these used 2.7 vCPU-hours and 4 s of an H100.", "These runs were for 4 cuts of its faces together."]}}